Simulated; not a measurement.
{"material": "amorphous SiO₂/largely crystalline HfO₂ with an oxide layer of 75% Al and 25% Ga", "family": "dipole layers between amorphous silica and largely crystalline hafnia", "design": {"dopant": "Ga", "codopant": "Al", "share": 75}, "added_cations_1e14_per_cm2": {"Al": 5.44, "Ga": 1.81}, "method": "Learned potentials made this structure. NEP89 quenched the two films, and PET-MAD relaxed them, and then, with every mass set to 25 u, melted the middle of the stack at 5000 K, held it at 3200 K for 4.5 ps, cooled it to 1400 K in 9 ps and then to 100 K, and relaxed it. r²SCAN at 500 eV (PAW, Γ point, dipole correction) then relaxed it for up to 12 steps, towards 0.12 eV/Å. Atoms tagged 0 stayed where the potentials put them, and those tagged 2 moved as one body. The undoped stacks' and crystalline oxides' values were calculated beforehand in the DFT code, with the same PAW files. A threshold shift is the vacuum step of a blank, which is the same stack with a layer of HfO₂, less this stack's.", "check_against_measurements": "This method missed its check: for six elements, differences between mean shifts were 0.32 V off, where 0.25 was allowed and predicting no change gives 0.44. That supports a large change's direction, and not its size. The other quantities are unchecked. Measured with Al alone, in other stacks: +40 mV for each 10¹⁴/cm² (Suarez-Segovia et al., IEEE Electron Device Letters), and +0.12 V for 0.56 nm of its oxide (Zheng et al., IEEE Transactions on Electron Devices, 2022). No measured shift was compared for Ga.", "limits": "There is no silicon channel, gate metal or fixed charge, and the layer was put at the interface by hand. The potentials have no explicit long-range electrostatics. PET-MAD's energies favour large dipoles more than r²SCAN's do, so it probably exaggerates differences between layers. The slab's free faces can set its gap. The melt's height is fixed by an assumed volume for each oxide, which the added thickness mostly repeats.", "note": "This is one small glass. Its step scatters from glass to glass by 0.6 to 1.2 V, depending on the layer, so only the mean of many is a prediction. A state's shares are as the DFT code divides it among the atoms, and another division would give other shares.", "zero_of_the_shifts": "The blank only adds HfO₂ to HfO₂, which should shift nothing, yet its vacuum step lies 0.26 ± 0.05 V from that of the stack with no layer, for an unknown cause. So the zero of these shifts is unsure by about that much, and those from the blank were mostly more negative than the measured ones.", "threshold_shift_of_all_cells_V": {"mean": 0.193, "standard_error": 0.076, "cells": 128, "mean_from_the_stack_with_no_layer": 0.458}, "r2SCAN": {"vacuum_step_hafnia_less_silica_eV": -1.136, "slab_gap_eV": 4.055, "highest_filled_state_shares": {"Si": 0.0, "O": 0.93, "Hf": 0.07, "Ga": 0.0, "Al": 0.0}, "lowest_empty_state_shares": {"Si": 0.0, "O": 0.41, "Hf": 0.58, "Ga": 0.0, "Al": 0.0}, "threshold_shift_V": -0.112, "largest_force_left_eV_per_angstrom": 0.104, "dopants": {"Al": {"effective_coordination_number": 3.96, "oxygen_bond_angstrom": 1.774, "share_of_its_oxygens_on_Si": 0.28, "share_of_its_oxygens_on_Hf": 0.61}, "Ga": {"effective_coordination_number": 4.9, "oxygen_bond_angstrom": 1.91, "share_of_its_oxygens_on_Si": 0.2, "share_of_its_oxygens_on_Hf": 0.7}}, "Si_O_Si_bridges": 43, "oxygens_on_one_Si": 10, "O_O_bonds": 0}, "structure_from_the_learned_potentials": {"cell_angstrom": [10.5, 10.5, 28.0], "elements": "Si O O O O O O Si O Si O O Si O Si Si O O O O O O O Si O Si Si Si O Si O O Si O Si O O O Si Si O O O O O O Si Si O O O O O O Si Si O O O O O Si Si O O O O Si O Si O Si Hf O O Hf O O Hf Hf Hf O O Hf O O Hf O O O O O O Hf Hf O O Hf O O O O O O O O Hf O O Hf O O Hf Hf O O Hf O O O O O O Hf O Hf O O O Hf O O O Hf Hf Hf Hf O O O O O Hf Hf O Ga Ga O O O O O Al O Al Al Al O O O Al O O Al", "tags": "11101010101011101001100101010110001111101001011000011100110100110100000121111222111222112121221211121112111222122122121122212111121221212121222211111111111111111111", "positions_angstrom": [[4.254, 8.599, 14.202], [3.419, 9.264, 10.875], [2.416, 6.8, 11.246], [4.388, 4.452, 5.897], [4.333, 5.544, 12.639], [7.135, 4.186, 5.83], [0.724, 4.342, 11.942], [8.097, 5.47, 6.205], [4.85, 2.498, 11.473], [2.338, 1.19, 5.641], [6.34, 1.266, 9.626], [5.652, 2.505, 7.274], [5.776, 7.272, 9.421], [7.164, 6.457, 9.677], [8.336, 3.204, 11.3], [0.326, 8.301, 8.266], [9.135, 9.972, 11.914], [5.387, 7.601, 7.874], [7.51, 8.94, 6.808], [7.354, 2.06, 11.866], [5.536, 8.88, 15.207], [2.685, 3.723, 7.609], [7.8, 0.941, 7.398], [0.769, 3.004, 10.994], [9.202, 10.196, 5.252], [6.04, 1.453, 11.198], [0.176, 9.542, 5.584], [3.632, 5.739, 11.164], [9.549, 5.746, 5.504], [3.411, 2.692, 10.826], [9.074, 7.377, 11.665], [5.148, 8.707, 5.612], [6.307, 1.23, 8.046], [0.181, 9.492, 7.198], [2.13, 8.303, 10.665], [3.797, 7.315, 15.118], [9.703, 8.57, 9.438], [4.629, 6.383, 10.1], [7.386, 5.046, 8.92], [5.132, 10.328, 5.869], [4.595, 5.018, 15.425], [1.743, 5.409, 5.669], [5.978, 4.854, 8.11], [3.199, 4.291, 10.616], [0.517, 6.892, 7.476], [3.454, 1.924, 9.379], [3.825, 4.83, 13.993], [0.481, 6.482, 5.902], [0.49, 7.967, 5.116], [2.345, 2.781, 5.183], [3.814, 0.568, 5.323], [5.919, 8.629, 10.283], [1.748, 8.359, 9.092], [9.756, 2.442, 11.159], [2.765, 4.144, 6.039], [6.256, 7.944, 6.544], [7.804, 3.824, 9.879], [3.645, 3.267, 13.754], [8.501, 5.274, 7.78], [5.564, 0.087, 11.891], [6.557, 0.323, 5.206], [7.849, 10.387, 6.137], [4.932, 9.186, 11.429], [0.846, 8.809, 11.496], [1.267, 0.123, 5.011], [1.036, 2.835, 9.36], [5.297, 0.058, 7.494], [2.272, 2.344, 8.354], [1.971, 1.234, 7.224], [5.749, 4.013, 6.72], [7.004, 6.656, 5.925], [9.76, 8.723, 11.092], [9.997, 2.218, 22.553], [10.092, 3.93, 18.902], [7.412, 4.081, 19.286], [9.515, 7.298, 16.01], [7.064, 0.34, 19.393], [3.599, 3.967, 22.98], [2.157, 7.466, 21.458], [4.748, 5.715, 22.546], [0.786, 5.583, 18.714], [5.01, 3.976, 18.794], [8.784, 8.56, 14.399], [9.995, 5.718, 22.562], [5.997, 5.716, 20.961], [6.039, 0.465, 22.927], [10.296, 1.872, 19.059], [3.094, 2.998, 16.6], [8.847, 7.469, 22.989], [2.022, 5.872, 17.022], [8.851, 0.474, 22.988], [2.442, 0.944, 15.453], [8.848, 3.966, 22.983], [4.746, 9.213, 22.552], [8.033, 9.317, 18.488], [0.747, 9.211, 20.977], [7.738, 0.516, 14.416], [8.51, 3.954, 17.45], [8.316, 4.415, 12.35], [0.79, 3.969, 22.926], [7.335, 7.495, 19.299], [6.631, 2.652, 16.782], [7.078, 5.393, 17.033], [3.275, 9.214, 21.164], [9.713, 10.383, 19.084], [2.023, 9.663, 17.132], [3.62, 4.628, 17.577], [8.526, 2.219, 21.164], [0.791, 0.468, 22.926], [7.412, 7.468, 21.455], [9.883, 8.356, 17.688], [3.599, 7.466, 22.979], [9.998, 9.217, 22.564], [6.26, 5.746, 18.895], [8.525, 9.22, 21.177], [3.271, 5.716, 21.163], [2.749, 1.089, 17.525], [0.754, 2.217, 20.971], [2.257, 4.299, 19.119], [1.788, 0.574, 19.306], [0.745, 5.72, 20.975], [3.278, 2.215, 21.17], [6.04, 3.972, 22.927], [6.205, 2.126, 18.716], [3.6, 0.464, 22.983], [5.851, 6.68, 15.898], [9.801, 5.65, 17.138], [0.668, 1.788, 17.245], [0.906, 7.927, 15.371], [7.413, 0.469, 21.46], [1.614, 7.416, 19.312], [8.524, 5.719, 21.174], [6.039, 7.462, 22.922], [8.441, 6.205, 13.057], [7.41, 3.969, 21.455], [0.9, 9.211, 18.783], [4.746, 2.216, 22.559], [4.773, 6.426, 17.72], [6.0, 2.222, 20.976], [9.967, 5.781, 14.288], [0.789, 7.468, 22.936], [6.0, 9.212, 20.97], [2.161, 3.966, 21.454], [2.162, 0.465, 21.456], [9.03, 2.667, 15.763], [1.593, 9.754, 15.208], [7.292, 9.368, 15.34], [0.97, 3.093, 14.596], [2.937, 9.441, 13.985], [6.922, 6.404, 14.274], [4.933, 8.263, 12.766], [7.544, 7.91, 16.609], [7.681, 1.517, 15.954], [4.562, 1.147, 18.212], [0.091, 1.882, 15.553], [2.656, 2.558, 14.933], [0.708, 4.614, 13.663], [2.063, 2.162, 11.592], [0.002, 0.275, 14.695], [8.505, 2.077, 18.279], [9.142, 10.186, 13.633], [2.231, 5.435, 14.235], [7.618, 10.452, 16.843], [2.178, 6.724, 15.501]]}, "structure_after_r2SCAN": {"cell_angstrom": [10.5, 10.5, 28.0], "elements": "Si O O O O O O Si O Si O O Si O Si Si O O O O O O O Si O Si Si Si O Si O O Si O Si O O O Si Si O O O O O O Si Si O O O O O O Si Si O O O O O Si Si O O O O Si O Si O Si Hf O O Hf O O Hf Hf Hf O O Hf O O Hf O O O O O O Hf Hf O O Hf O O O O O O O O Hf O O Hf O O Hf Hf O O Hf O O O O O O Hf O Hf O O O Hf O O O Hf Hf Hf Hf O O O O O Hf Hf O Ga Ga O O O O O Al O Al Al Al O O O Al O O Al", "tags": "11101010101011101001100101010110001111101001011000011100110100110100000121111222111222112121221211121112111222122122121122212111121221212121222211111111111111111111", "positions_angstrom": [[4.194, 8.5, 14.122], [3.405, 9.247, 10.858], [2.386, 6.782, 11.204], [4.388, 4.452, 5.897], [4.302, 5.504, 12.581], [7.135, 4.186, 5.83], [0.68, 4.288, 11.864], [8.097, 5.47, 6.205], [4.839, 2.472, 11.452], [2.338, 1.19, 5.641], [6.324, 1.224, 9.625], [5.652, 2.505, 7.274], [5.763, 7.237, 9.412], [7.137, 6.404, 9.711], [8.318, 3.137, 11.253], [0.326, 8.301, 8.266], [9.06, 9.911, 11.816], [5.387, 7.601, 7.874], [7.51, 8.94, 6.808], [7.338, 2.007, 11.844], [5.444, 8.812, 15.151], [2.685, 3.723, 7.609], [7.8, 0.941, 7.398], [0.736, 2.941, 10.947], [9.202, 10.196, 5.252], [6.012, 1.412, 11.192], [0.176, 9.542, 5.584], [3.596, 5.716, 11.115], [9.549, 5.746, 5.504], [3.391, 2.662, 10.824], [9.107, 7.298, 11.59], [5.148, 8.707, 5.612], [6.307, 1.23, 8.046], [0.181, 9.492, 7.198], [2.111, 8.296, 10.652], [3.739, 7.205, 15.022], [9.678, 8.539, 9.396], [4.591, 6.35, 10.045], [7.388, 5.019, 8.918], [5.132, 10.328, 5.869], [4.544, 4.902, 15.318], [1.743, 5.409, 5.669], [5.978, 4.854, 8.11], [3.163, 4.256, 10.598], [0.517, 6.892, 7.476], [3.449, 1.913, 9.369], [3.764, 4.743, 13.896], [0.481, 6.482, 5.902], [0.49, 7.967, 5.116], [2.345, 2.781, 5.183], [3.814, 0.568, 5.323], [5.91, 8.592, 10.272], [1.745, 8.372, 9.079], [9.73, 2.365, 11.11], [2.765, 4.144, 6.039], [6.256, 7.944, 6.544], [7.794, 3.756, 9.828], [3.583, 3.187, 13.625], [8.501, 5.274, 7.78], [5.53, 0.052, 11.888], [6.557, 0.323, 5.206], [7.849, 10.387, 6.137], [4.917, 9.151, 11.405], [0.816, 8.796, 11.466], [1.267, 0.123, 5.011], [1.013, 2.805, 9.324], [5.297, 0.058, 7.494], [2.272, 2.344, 8.354], [1.971, 1.234, 7.224], [5.749, 4.013, 6.72], [7.004, 6.656, 5.925], [9.738, 8.672, 11.037], [9.941, 2.063, 22.389], [10.035, 3.78, 18.735], [7.363, 3.935, 19.127], [9.443, 7.169, 15.891], [7.013, 0.19, 19.234], [3.543, 3.812, 22.815], [2.1, 7.311, 21.294], [4.691, 5.56, 22.381], [0.731, 5.437, 18.56], [4.957, 3.817, 18.635], [8.704, 8.437, 14.263], [9.939, 5.562, 22.397], [5.941, 5.561, 20.796], [5.983, 0.31, 22.763], [10.233, 1.732, 18.899], [3.047, 2.854, 16.452], [8.791, 7.314, 22.824], [1.964, 5.735, 16.88], [8.794, 0.319, 22.823], [2.386, 0.816, 15.279], [8.792, 3.811, 22.819], [4.69, 9.058, 22.387], [7.986, 9.17, 18.352], [0.69, 9.056, 20.812], [7.661, 0.4, 14.294], [8.452, 3.827, 17.304], [8.296, 4.359, 12.285], [0.734, 3.814, 22.762], [7.3, 7.331, 19.146], [6.568, 2.516, 16.626], [7.023, 5.268, 16.882], [3.218, 9.059, 21.0], [9.672, 10.246, 18.932], [1.961, 9.518, 16.962], [3.569, 4.485, 17.434], [8.47, 2.064, 21.0], [0.734, 0.312, 22.762], [7.356, 7.313, 21.29], [9.831, 8.201, 17.569], [3.542, 7.31, 22.814], [9.942, 9.062, 22.399], [6.206, 5.598, 18.746], [8.469, 9.065, 21.012], [3.215, 5.561, 20.998], [2.703, 0.938, 17.354], [0.697, 2.062, 20.806], [2.195, 4.147, 18.961], [1.757, 0.427, 19.138], [0.689, 5.565, 20.81], [3.221, 2.06, 21.005], [5.984, 3.817, 22.762], [6.149, 1.97, 18.549], [3.543, 0.309, 22.818], [5.791, 6.569, 15.789], [9.737, 5.519, 16.999], [0.626, 1.661, 17.097], [0.825, 7.806, 15.234], [7.357, 0.314, 21.295], [1.562, 7.268, 19.15], [8.468, 5.564, 21.009], [5.982, 7.307, 22.758], [8.396, 6.155, 12.966], [7.354, 3.814, 21.29], [0.855, 9.067, 18.63], [4.69, 2.061, 22.394], [4.713, 6.292, 17.608], [5.944, 2.067, 20.811], [9.9, 5.681, 14.202], [0.733, 7.313, 22.772], [5.944, 9.057, 20.805], [2.105, 3.81, 21.289], [2.106, 0.31, 21.291], [8.98, 2.549, 15.62], [1.517, 9.63, 15.052], [7.218, 9.249, 15.219], [0.914, 2.985, 14.471], [2.86, 9.292, 13.838], [6.86, 6.327, 14.162], [4.927, 8.19, 12.709], [7.477, 7.792, 16.488], [7.639, 1.39, 15.826], [4.524, 0.976, 18.017], [0.037, 1.768, 15.42], [2.601, 2.437, 14.784], [0.643, 4.524, 13.582], [2.031, 2.103, 11.552], [-0.075, 0.159, 14.578], [8.447, 1.932, 18.109], [9.062, 10.08, 13.532], [2.173, 5.337, 14.129], [7.607, 10.322, 16.709], [2.112, 6.625, 15.387]]}, "run_times": ["melt and quench of 2 cells with the learned potential PET-MAD, 64 runs (164 atoms): 2,020 to 6,448 s each on 4 vCPUs (AMD EPYC, Intel Xeon).", "r²SCAN relaxation, 128 runs (164 atoms): 102 to 666 s each on 16 vCPUs (AMD EPYC, Intel Xeon).", "HSE06 single point, 4 runs (164 atoms): 408 to 1,128 s each on 16 vCPUs (AMD EPYC, Intel Xeon)."]}